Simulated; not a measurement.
{"formula": "Ba2Au3P", "space_group": "Pmm2", "property": "Bader charges", "method": {"name": "r²SCAN, with Bader's analysis of the density", "program": "our DFT code", "known_error": "In our tests on over 100 crystals, our DFT code's and VASP's mean charges of an element differed by 0.01 e in the median, and by about 0.3 e at most, in perchlorates, where our DFT code's match a calculation with all the electrons."}, "notes": ["Sites are numbered by element in the order of the structure's list, and are given only where an element's atoms differ by 0.05 e or more.", "A Bader charge is not an oxidation state: in a salt it's usually smaller, and in an alloy it also counts how the atoms share the space.", "Our own script averages the atoms' charges, and gives any maximum of the density on a bond between two like atoms of a non-metal or metalloid to those atoms.", "Electrons between the atoms, as in an electride, count as an atom's unless the density has a maximum there.", "The values leave out spin–orbit coupling."], "structure": {"cell": {"a": 4.486, "b": 4.513, "c": 8.081}, "sites": [["Ba", "1a", 0, 0, 0], ["Ba", "1b", 0, 0.5, 0.4925], ["Au", "1c", 0.5, 0, 0.3051], ["Au", "1c", 0.5, 0, 0.6543], ["Au", "1d", 0.5, 0.5, 0.8571], ["P", "1d", 0.5, 0.5, 0.174]], "relaxed_in": "r²SCAN", "starting_structure": "a calculated one from the Alexandria database"}, "values": {"mean_charges_e": {"Ba": 1.38, "Au": -0.67, "P": -0.75}, "charges_of_unlike_sites_e": {"Au1": -0.61, "Au2": -0.72, "Au3": -0.67}, "mean_basin_volumes_Å3": {"Ba": 26.3, "Au": 28.7, "P": 24.9}}, "ground_state": {"method": "r²SCAN", "program": "our DFT code", "energy_above_hull_meV_per_atom": 50, "magnetic_order": "none"}, "run_times": {"this_property": ["Our DFT code, r²SCAN single point with Bader charges (6 atoms, 540 k-points): 37 s on 4 vCPUs (AMD EPYC)."]}}